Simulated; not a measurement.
{"fragment": "SiCl2", "formula": "SiCl2", "face": "Ir(111)", "about": "Part of a network of reactions for the thermal atomic layer deposition of Ir on itself. The slab was cut from the crystal at rev-vdW-DF2's lattice (a = 3.859 Å), and is 11.1 Å thick, with its lowest 67% of atoms held. In rev-vdW-DF2's tests of this slab with Cl, CO and an adatom, a finer k-mesh than the energies' moved an energy of adsorption by up to 0.02 eV (1.0%), a wider cell (where the site was the same) by 0.05 eV (2.3%), and more held layers by 0.06 eV (2.9%), where the percentages are of those energies' mean size.", "method": "Plane-wave PAW DFT. rev-vdW-DF2 made the structures and vibrations, from starts that learned potentials proposed, and r²SCAN+rVV10, optB88-vdW and RPBE are single points on those structures. optB88-vdW is close kin to rev-vdW-DF2, so their agreement shows little, and RPBE has no dispersion, so it binds large fragments too weakly. A star marks what is adsorbed. Each fragment is alone in its cell on a clean face, where a film that grows is crowded and rough. Energies are electronic, with no zero-point energy unless they say so. The slab is Ir96, with its lowest 64 atoms held, in a cell of 1.03 nm² by 27.5 Å, with a dipole correction. Its k-mesh is 2×2 shifted for structures and 3×3 shifted for energies, which are extrapolated from a Gaussian smearing of 0.2 eV. Each energy had a search for lower electronic states. rev-vdW-DF2's also tested for a magnet, and the other methods have spin only where it found one. Free molecules and solids were relaxed in rev-vdW-DF2 too, in cells and meshes of their own, and each method has one cutoff for them and the slab. Atoms count as bonded within 1.22 times the sum of their covalent radii plus 0.1 Å, and hollows of different stacking aren't told apart. Wavenumbers are with the slab held still, so by the reduced mass the stretch of a bond to one of its atoms is too low, by up to about half where that atom is much the lighter.", "search": "The learned potential PET-MAD relaxed 112 starts, which were made by docking it at random sites. It then tried 64 changes to the lowest. Another learned potential relaxed 144 more starts. DFT relaxed 3 of the proposed structures.", "known_errors": ["Against 9 binding energies of H, O and small molecules on Ru, Rh and Ir, derived from measurements, the mean absolute error was 0.33 eV (29% of the mean size) in rev-vdW-DF2, 0.49 (43%) in r²SCAN+rVV10, 0.33 (29%) in optB88-vdW and 0.29 (25%) in RPBE. In rev-vdW-DF2, all of them were too strong. RPBE's error is mostly that of NH₃ and two alkanes, which it binds too weakly or not at all. In rev-vdW-DF2, 7 differences between them of over 0.2 eV (0.61 on average) were 25% off, and 100% had the right sign. So rev-vdW-DF2 missed our pass mark (0.2 eV and 25%, with differences under 50% off and 85% right in sign). Trends between faces are barely tested. No measured case had a halogen, a precursor or a large ligand, or was on Mo or a compound.", "A random 75 early fragments were searched again, about three times as hard and from another seed. In rev-vdW-DF2 that found a state over 0.1 eV lower (3% of a mean formation energy) in 6 of them, by at most 0.8 eV. The larger ones among them had had about 50 to 65 starts on PET-MAD, where later ones have 112."], "first_starts_that_became_something_else_on_PET-MAD": {"SiCl* + Cl*": 11, "2 Cl* + Si*": 3}, "adsorption_energy_eV": {"reaction": "SiCl2(g) → SiCl2*", "rev-vdW-DF2": -3.54, "r²SCAN+rVV10": -4.19, "optB88-vdW": -3.44, "RPBE": -2.64, "range": "1.55 eV, 45% of their mean size (0.75 eV without RPBE)", "signs": "agree"}, "formation_energy_eV": {"reaction": "2 HCl(g) + SiH4(g) → SiCl2* + 3 H2(g)", "rev-vdW-DF2": -3.74, "r²SCAN+rVV10": -4.1, "optB88-vdW": -3.69, "RPBE": -2.72, "range": "1.38 eV, 39% of their mean size (0.41 eV without RPBE)", "signs": "agree"}, "desorption": {"about": "Whole, by detailed balance with an ideal gas, assuming that every collision sticks with no barrier, on 15 sites a nm². It may react sooner. The adsorbate's atoms vibrate harmonically on a rigid slab, with imaginary modes and those under 50 cm⁻¹ raised to that, which understates the entropy of what is loosely bound.", "°C": [200, 300, 400], "rev-vdW-DF2_zero_point_change_on_adsorbing_eV": 0.05, "free_energy_of_adsorption_at_10_Pa_eV": {"rev-vdW-DF2": [-2.19, -1.93, -1.67], "r²SCAN+rVV10": [-2.84, -2.58, -2.32], "optB88-vdW": [-2.1, -1.83, -1.57], "RPBE": [-1.3, -1.03, -0.77]}, "log10_rate_constant_per_s": {"rev-vdW-DF2": [-19.5, -13.1, -8.7], "r²SCAN+rVV10": [-26.4, -18.8, -13.5], "optB88-vdW": [-18.4, -12.3, -7.9], "RPBE": [-9.9, -5.2, -1.9], "range": [16.5, 13.6, 11.6], "range_without_RPBE": [8.0, 6.5, 5.6]}}, "in_rev-vdW-DF2": {"bonded": "Cl to 1 Ir; Si to 3 Ir", "bonds_to_the_slab_Å": {"Cl1–Ir(s)": [2.55], "Si2–Ir(s)": [2.32, 2.32, 2.93]}, "own_bonds_Å": {"Cl1–Si2": 2.19, "Si2–Cl3": 2.05}, "bader_charge_e": 0.72, "bader_charges_e": {"Cl1": -0.59, "Si2": 2.02, "Cl3": -0.71}, "work_function_eV": {"clean": 5.75, "with_it": 5.61}, "d_band_centre_of_the_bonded_atoms_when_clean_eV": -2.13, "largest_move_of_a_slab_atom_Å": 0.11, "wavenumbers_cm-1": "59 63 93 113 161 247 269 385 577", "poses_and_their_eV_above_it_on_the_structures_mesh": [["Cl to 1 Ir; Si to 3 Ir", 0.0], ["Si to 3 Ir; Cl to 1 Ir", 0.04]], "structure_Å": "Cl1 0.00 0.00 2.60; Si2 0.00 -2.07 1.90; Cl3 -0.01 -3.15 3.65; Ir(s) -0.01 0.22 0.07; Ir(s) -1.44 -2.21 0.08; Ir(s) 1.43 -2.22 0.08"}, "run_times": ["a search for a fragment's poses with the learned potential PET-MAD (99 atoms): 424 s on 16 vCPUs (AMD EPYC).", "relaxations with a learned potential, and not DFT (99 atoms): 17 s on one shared H100.", "rev-vdW-DF2 relaxation of a slab, 4 runs (96 to 99 atoms): 58 to 220 s each on 16 vCPUs (AMD EPYC, Intel Xeon).", "rev-vdW-DF2 single point on a slab, with a search for lower electronic states, 3 runs (96 to 99 atoms): 30 to 470 s each on 16 vCPUs (AMD EPYC).", "r²SCAN+rVV10 single point on a slab, with a search for lower electronic states, 2 runs (96 to 99 atoms): 206 to 300 s each on 16 vCPUs (AMD EPYC).", "optB88-vdW single point on a slab, with a search for lower electronic states, 2 runs (96 to 99 atoms): 52 to 61 s each on 16 vCPUs (AMD EPYC).", "RPBE single point on a slab, with a search for lower electronic states, 2 runs (96 to 99 atoms): 39 to 131 s each on 16 vCPUs (AMD EPYC, Intel Xeon).", "rev-vdW-DF2 force constants of an adsorbate by finite differences in the DFT code (99 atoms): 355 s on 16 vCPUs (AMD EPYC)."]}